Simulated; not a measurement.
{"formula": "SrCr2(P2O7)2", "space_group": "P-1", "property": "surface energy and band edges", "of": {"face": "(-1 1 2)", "termination": "O, with half a plane of O at 0.33 Å and O at 0.86 Å beneath it as cut"}, "method": {"name": "r²SCAN+U (U = 1 eV on Cr) on a slab, with HSE06 for the band edges that are marked so", "program": "dft", "known_error": "Magnets with a gap are untested, and on ten faces of other crystals ionisation energies were on average 0.8 eV too low in r²SCAN and 0.4 eV off in HSE06, and up to 1.7 and 1.1 too low. No slab in those tests had a U."}, "notes": ["The slab was started in the crystal's magnetic order, and no other was tried at the face.", "The band edges are the crystal's own, and leave out the face's states in the gap.", "The moments are sizes, for each element's outermost atoms, however deep those lie. Each is within a sphere whose radius is about 0.4 of its atom's shortest bond, so a change in that bond at the face changes the value by that alone.", "The cut isn't flat, but goes round some atoms.", "The cut breaks 7.1 Cr–O (1.95 to 2.03 Å) and 7.1 Sr–O (2.47 to 3.03 Å) bonds per nm², for the two new faces together.", "With a U, the d or f electrons at a face may have several states, and no other was sought.", "The slab is bare and stoichiometric. A learned potential (PET-OMat) chose its cut and starting positions, from which r²SCAN+U relaxed it, with its middle held. A reconstruction may have been missed.", "The remaining notes are on the crystal's structure and ground state.", "In our tests on oxides, the gap in r²SCAN with a U missed measured ones by 0.5 eV on average, and was about as often too wide as too narrow.", "r²SCAN+U can choose the wrong magnetic order, or give one to a crystal that really has none."], "caution": "The crystal's structure or ground state is in some doubt; see the notes after the results.", "structure": {"cell": {"a": 4.777, "b": 7.084, "c": 7.736, "alpha": 90.43, "beta": 92.16, "gamma": 106.69}, "sites": [["Sr", "1a", 0, 0, 0], ["Cr", "1b", 0, 0, 0.5], ["Cr", "1e", 0.5, 0.5, 0], ["P", "2i", 0.0378, 0.6229, 0.7557], ["P", "2i", 0.3813, 0.7644, 0.304], ["O", "2i", 0.0967, 0.8152, 0.6619], ["O", "2i", 0.1139, 0.3539, 0.0768], ["O", "2i", 0.1775, 0.8968, 0.2985], ["O", "2i", 0.1887, 0.5477, 0.3549], ["O", "2i", 0.316, 0.5672, 0.7897], ["O", "2i", 0.3795, 0.1856, 0.5587], ["O", "2i", 0.4859, 0.7541, 0.1182]], "relaxed_in": "r²SCAN+U (U = 1 eV on Cr)", "starting_structure": "a guess, made by putting other elements into another crystal's structure, and relaxing or resizing it with learned potentials", "slab": {"atoms": 126, "thickness_A": 17.7, "surface_cell": {"a": 7.32, "b": 12.06, "gamma": 74.0}}}, "values": {"surface_energy_J_per_m2": 1.08, "ionisation_energy_eV": 8.04, "electron_affinity_eV": 5.04, "ionisation_energy_hse06_eV": 9.11, "electron_affinity_hse06_eV": 4.53, "gap_at_face_eV": 1.38, "filled_surface_states_above_valence_top_eV": 0.43, "empty_surface_states_below_conduction_bottom_eV": 1.19, "tensile_surface_stress_averaged_over_directions_N_per_m": 1.4, "outer_atoms_move_out_from_slab_middle_A": {"O": 0.45}, "moment_within_spheres_of_topmost_atoms_μB": {"Cr": 2.35}, "their_moment_within_spheres_in_the_crystal_μB": {"Cr": 2.42}}, "ground_state": {"method": "r²SCAN+U", "program": "dft", "energy_above_hull_meV_per_atom": 0, "magnetic_order": "ferromagnetic", "kind_of_order_is_decided_in_this_method": false}, "notes_on_the_results": {"notes": ["The remaining notes are on the crystal's structure and ground state.", "The magnetic order is undecided, since the lowest states are too close to rank with confidence.", "The gap depends on the order: in r²SCAN+U and on the same k-points, another state, with opposed spins and no net moment, has a gap that is 0.24 eV wider."]}, "run_times": {"this_property": ["The learned potential PET-OMat, first guess at the structure, which DFT may not use (21 atoms): 9 s on 4 vCPUs (Intel Xeon).", "The learned potential PET-OMat, screening and relaxations of candidate slabs, 4 runs: from 5.2 min (at most 96 atoms, 1 face) to 8.2 min (at most 96 atoms, 13 faces) on 16 vCPUs, summing to 25 min.", "r²SCAN+U relaxation in a fixed cell, 7 runs (6 k-points, spin-polarised, cell with vacuum): from 1.9 min (84 atoms, 8 steps) to 3.8 min (126 atoms, 8 steps) on 16 vCPUs (AMD EPYC), summing to 18 min.", "r²SCAN+U single point, 13 runs (spin-polarised): from 10 s (21 atoms, 54 k-points) to 2.3 min (126 atoms, 9 k-points, cell with vacuum) on 16 vCPUs (AMD EPYC), summing to 13 min.", "r²SCAN+U single point with band energies, 4 runs (spin-polarised): from 8 s (21 atoms, 30 k-points, bands at 1 k-point) to 4.4 min (126 atoms, 6 k-points, bands at 17 k-points, cell with vacuum) on 16 vCPUs (AMD EPYC), summing to 13 min.", "r²SCAN+U single point with band energies (21 atoms, 24 k-points, bands at 1 k-point, spin-polarised): 15 s on 4 vCPUs (AMD EPYC).", "HSE06 single point with band energies (21 atoms, 24 k-points, bands at 6 k-points, spin-polarised): 40 s on 16 vCPUs (AMD EPYC).", "HSE06 single point, 2 runs (84 atoms, spin-polarised, cell with vacuum): 3.0 min (2 k-points) and 4.0 min (4 k-points) on 16 vCPUs (AMD EPYC).", "Together these used 20 vCPU-hours.", "These runs were for 4 cuts of its faces together."]}}